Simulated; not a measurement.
{"formula": "Sc2ZrCuO", "space_group": "P4/mmm", "property": "plasma frequency and Fermi velocity", "method": {"name": "r²SCAN", "program": "The DFT code and BoltzTraP2 26.3.1", "known_error": "In our tests on 28 metals, its plasma frequencies missed the measured ones by 13% in the median and were mostly too high, most of all in the magnets Fe and FeSn, at 1.7 and 2.6 times the measured."}, "notes": ["BoltzTraP2 interpolated the bands from 231 irreducible k-points. The sums over the Fermi surface are at 300 K, without spin–orbit coupling. The plasma frequency is Drude's, unscreened. All electrons are taken to have one mean free path λ, which isn't calculated. Correlations that make electrons heavier are left out.", "The remaining notes are on the crystal's structure and ground state.", "r²SCAN binds monovalent Cu in oxides too weakly against divalent Cu and the metal, by about 0.1 eV for each Cu atom in our test against measurement. So it makes Cu₂O unstable against CuO and Cu, though the real one is stable."], "values": {"plasma_frequency_eV": 3.27, "rms_fermi_velocity_1e5_m_per_s": 3.82, "resistivity_times_mean_free_path_1e-16_ohm_m2": 18.3, "lowest_plasma_frequency_eV": 2.67, "highest_plasma_frequency_eV": 4.22, "resistivity_times_mean_free_path_along_best_axis_1e-16_ohm_m2": 11.8, "resistivity_times_mean_free_path_along_worst_axis_1e-16_ohm_m2": 25.4}, "structure": {"cell": {"a": 4.298, "c": 4.412}, "sites": [["Sc", "2e", 0, 0.5, 0.5], ["Zr", "1a", 0, 0, 0], ["Cu", "1c", 0.5, 0.5, 0], ["O", "1b", 0, 0, 0.5]], "relaxed_in": "r²SCAN", "starting_structure": "a calculated one from the Alexandria database"}, "ground_state": {"method": "r²SCAN", "program": "dft", "energy_above_hull_meV_per_atom": 135, "magnetic_order": "none"}, "notes_on_the_results": {"notes": ["The plasma frequency is 2.67 eV in the ab plane and 4.22 along c, with a root mean square of 3.27. On their own k-mesh, these sums have 0.46 states per eV and atom at the Fermi level.", "The resistivity times λ is 25.4 × 10⁻¹⁶ Ω m² in the ab plane and 11.8 along c, with a harmonic mean of 18.3."]}, "run_times": {"this_property": ["r²SCAN single point with band energies, 3 runs (5 atoms, 588 k-points): from 11 s (bands at 100 k-points) to 21 s (bands at 320 k-points) on 4 vCPUs (Intel Xeon), summing to 45 s.", "BoltzTraP2, band interpolation and Boltzmann transport, 2 runs (5 atoms, 5 bands): 3 s (100 irreducible k-points) and 3 s (231 irreducible k-points) on 4 vCPUs (Intel Xeon).", "Together these used 3.4 vCPU-minutes."]}}